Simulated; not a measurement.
{"formula": "Ca2NiRhGe4", "space_group": "Amm2", "property": "electric field gradients and quadrupole couplings", "method": {"name": "r²SCAN", "program": "our DFT code", "known_error": "In our tests on 74 crystals, 83 quadrupole couplings of various elements lay typically 10% from the measured ones, and within 25% four times in five, though small ones can be far off."}, "notes": ["The gradients are for atoms at rest. Vzz is the tensor's principal value of largest size. A coupling is the size of eQVzz/h, for the isotope's tabulated quadrupole moment Q (Stone, IAEA, INDC(NDS)-0833, 2021). A site's number counts its element's sites in the structure's order.", "The gradient at Ni is less sure than the known error says. In our repeats of gradients over 0.3 × 10²¹ V/m² that passed our other checks, our DFT code's and VASP's sizes differed by over a quarter at 17 of 48 sites of Ni and 12 of 44 of Ir, against 4% of all others."], "caution": "Some of these results are doubtful; see the notes after them.", "structure": {"cell": {"a": 6.789, "b": 4.007, "c": 10.858}, "sites": [["Ca", "2a", 0, 0, 0], ["Ca", "2b", 0.5, 0, 0.1264], ["Ni", "2a", 0, 0, 0.273], ["Rh", "2b", 0.5, 0, 0.8521], ["Ge", "4c", 0.1922, 0, 0.7165], ["Ge", "4c", 0.2932, 0, 0.405]], "relaxed_in": "r²SCAN", "starting_structure": "a calculated one from the Open Quantum Materials Database"}, "values": {"sites": {"Ca1": {"Vzz_1e21_V_per_m2": 1.41, "asymmetry": 0.47, "Vzz_axis": "along a", "isotope": "43Ca", "quadrupole_coupling_size_MHz": 1.4, "highest_NQR_line_MHz": 0.292}, "Ca2": {"Vzz_1e21_V_per_m2": -2.57, "asymmetry": 0.59, "Vzz_axis": "along c (towards a neighbouring Rh)", "isotope": "43Ca", "quadrupole_coupling_size_MHz": 2.53, "highest_NQR_line_MHz": 0.523}, "Ni": {"Vzz_1e21_V_per_m2": -1.48, "asymmetry": 0.89, "isotope": "61Ni", "quadrupole_coupling_size_MHz": 5.78, "highest_NQR_line_MHz": 3.25}, "Rh": {"Vzz_1e21_V_per_m2": -4.2, "asymmetry": 0.13}, "Ge1": {"Vzz_1e21_V_per_m2": 7.24, "asymmetry": 0.61, "isotope": "73Ge", "quadrupole_coupling_size_MHz": 34.3, "highest_NQR_line_MHz": 5.54}, "Ge2": {"Vzz_1e21_V_per_m2": 10.1, "asymmetry": 0.36, "isotope": "73Ge", "quadrupole_coupling_size_MHz": 47.9, "highest_NQR_line_MHz": 7.91}}}, "ground_state": {"method": "r²SCAN", "program": "our DFT code", "energy_above_hull_meV_per_atom": 67, "magnetic_order": "none"}, "notes_on_the_results": {"notes": ["At Ni, Rh, Ge1 and Ge2, a coarser mesh of k-points may change the gradient by up to a quarter, or by 0.04 × 10²¹ V/m² where it is small.", "Where the asymmetry is near 1, Vzz's sign and axis say little."]}, "run_times": {"this_property": ["Our DFT code, r²SCAN single point with electric field gradients, 2 runs (8 atoms): 19 s (1,344 k-points) and 35 s (2,700 k-points) on 16 vCPUs (AMD EPYC)."]}}